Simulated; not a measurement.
{"formula": "Ca2La2Zn3", "space_group": "R-3m", "property": "magnetic ground state among collinear orders", "method": {"name": "r²SCAN", "program": "dft", "known_error": "On metals with no moment on V to Ni or in an f shell in our tests, it told rightly whether a magnet has a net moment or is an antiferromagnet in 4 of 7, gave moments to 7 of 18 that have no magnetic order, and made weak magnets' moments several times too large. Its competing phases and elements may have used any of our builds. Put on one zero, their energies agreed within 0.13 meV per atom in nine of ten, but about one magnetic run in fifty ended in another state."}, "structure": {"cell": {"a": 5.244, "c": 25.266}, "sites": [["Ca", "6c", 0, 0, 0.1275], ["La", "6c", 0, 0, 0.3805], ["Zn", "3a", 0, 0, 0], ["Zn", "6c", 0, 0, 0.2538]], "relaxed_in": "r²SCAN", "starting_structure": "a calculated one from the Alexandria database"}, "values": {"magnetic_order": "none", "kind_of_order_is_decided_in_this_method": true, "net_moment_μB_per_formula_unit": 0.0}, "ground_state": {"method": "r²SCAN", "program": "dft", "energy_above_hull_meV_per_atom": 69}, "notes_on_the_results": {"notes": ["No lower state came from starting with parallel or opposed spins."]}}